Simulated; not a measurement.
{"material": "InAs₀.₇₅P₀.₂₅/CdS₀.₁₂₅Se₀.₈₇₅ on GaSb(110)", "family": "junctions between semiconductors of different families", "design": {"substrate": "GaSb", "face": "110", "first": "InAs0.75P0.25", "second": "CdS0.125Se0.875"}, "junction": "InAs₀.₇₅P₀.₂₅/CdS₀.₁₂₅Se₀.₈₇₅ on GaSb(110)", "substrate": "GaSb", "face": "110", "method": "VASP. Each layer is strained to the substrate's lattice and relaxed in r²SCAN+rVV10. Its band edges are HSE06's, plus the shift that spin–orbit coupling gives the valence edge in r²SCAN. A superlattice of the two, relaxed in r²SCAN, lines them up. An alloy's conduction edge is the centre of its lowest unfolded valley. Its valence edge comes from the centre of its cell's three top levels, split again by the standard three-band formula, with its parents' calculated splitting under this strain and the cell's own strength of spin–orbit coupling.", "check_against_measurements": {"summary": "Against 14 measured junctions between families, the barrier for holes missed by 0.38 eV on average and by up to 0.75. Ten have germanium or its tin alloy as one side, six of them from one laboratory, and all ten steps came out too large in size. Only two join a III–V to a II–VI, and both came out about 0.2 eV too small. The other two, with silicon and copper chloride, came out 0.6 eV too small, and silicon-rich layers were left out of these rules after that was seen. Ten were measured on (001), where the offset depends on the interface's make-up, and all were calculated on (110). Barriers for electrons missed by 0.34 on average, their changes were no better than predicting none, and the gaps weren't scored.", "properties": {"barrier for holes": {"bar": "missed, with values 0.38 eV off on average against a bar of 0.34, though its error in a change is 0.17 where predicting no change has 0.49", "least_change_taken_as_resolved": "0.65 eV"}}, "failed": {"barrier for electrons": "an error in a change of 0.34 eV, against a bar of 0.17 and 0.33 for predicting no change"}}, "limits": "The atoms are at rest and the interfaces abrupt. Each layer is taken as coherent and uniform, whether or not it could be grown so. This method's gaps are mostly too small, by up to about 0.3 eV in cubic III–V compounds, 0.5 in cubic II–VI ones and 0.9 in ZnO, so it can close a narrow gap that is really open. Real interfaces between families mix and dope each other, which is left out. Against the centre of the top levels in cells of 256 atoms, in r²SCAN without spin–orbit coupling, an alloy's valence edge was mostly within 0.04 eV, but up to 0.12 too low in alloys of very unlike anions, whose highest, partly localised level lay up to 0.18 above it. The small cell also mixes the valleys, so the conduction edge can lie 0.3 eV above the cell's lowest level, and is then uncertain by about 0.1.", "definition": "A barrier is the step in energy that a carrier meets in passing from the first layer into the second, as the mean of the superlattice's two interfaces. For electrons it is the second layer's conduction edge less the first's, and for holes the first layer's valence edge less the second's.", "barriers_eV": {"HSE06": {"electrons": 0.239, "holes": 0.83}, "HSE06 with spin–orbit coupling": {"electrons": 0.239, "holes": 0.792}}, "alignment_as_calculated": "of type I, with both carriers in the first layer, though its smaller barrier is near enough to zero for the method's error to change the type", "first_layer": {"material": "InAs0.75P0.25", "cell": "one special quasirandom structure of 32 atoms", "unstrained_a_by_Vegards_law_A": 6.036, "mean_strain_in_plane_percent": 1.21, "strain_along_growth_axis_percent": -0.83, "mean_tensile_stress_in_plane_GPa": 1.4, "mean_bond_lengths_A": {"In–As": 2.644, "In–P": 2.581}, "band_gap_eV": {"HSE06": 0.45, "HSE06 with spin–orbit coupling": 0.391}, "HSE06_valleys_above_conduction_edge_eV": {"Γ": [0.0], "L": [1.06, 1.06, 1.23, 1.23], "X": [1.64, 1.64, 1.65], "Δ": [1.71, 1.71, 1.73]}, "splitting_of_top_two_valence_bands_from_its_parents_under_this_strain_eV": 0.097, "small_cells_own_highest_level_above_the_valence_edge_eV": 0.001, "structure_before_relaxing": {"cell_A": [[8.639, 0.0, 0.0], [0.0, 12.218, 0.0], [0.0, 0.0, 8.475]], "symbols": ["In", "As", "In", "As", "In", "As", "In", "As", "In", "As", "In", "As", "In", "P", "In", "As", "In", "As", "In", "As", "In", "P", "In", "P", "In", "As", "In", "As", "In", "P", "In", "As"], "positions_A": [[0.0, 0.0, 1.059], [0.0, 1.527, 3.178], [2.16, 3.054, 3.178], [2.16, 4.582, 1.059], [0.0, 0.0, 5.297], [0.0, 1.527, 7.415], [2.16, 3.054, 7.415], [2.16, 4.582, 5.297], [0.0, 6.109, 1.059], [0.0, 7.636, 3.178], [2.16, 9.164, 3.178], [2.16, 10.691, 1.059], [0.0, 6.109, 5.297], [0.0, 7.636, 7.415], [2.16, 9.164, 7.415], [2.16, 10.691, 5.297], [4.32, 0.0, 1.059], [4.32, 1.527, 3.178], [6.48, 3.054, 3.178], [6.48, 4.582, 1.059], [4.32, 0.0, 5.297], [4.32, 1.527, 7.415], [6.48, 3.054, 7.415], [6.48, 4.582, 5.297], [4.32, 6.109, 1.059], [4.32, 7.636, 3.178], [6.48, 9.164, 3.178], [6.48, 10.691, 1.059], [4.32, 6.109, 5.297], [4.32, 7.636, 7.415], [6.48, 9.164, 7.415], [6.48, 10.691, 5.297]]}, "structure_after_relaxing": {"cell_A": [[8.639, 0.0, 0.0], [0.0, 12.218, 0.0], [0.0, 0.0, 8.465]], "symbols": ["In", "As", "In", "As", "In", "As", "In", "As", "In", "As", "In", "As", "In", "P", "In", "As", "In", "As", "In", "As", "In", "P", "In", "P", "In", "As", "In", "As", "In", "P", "In", "As"], "positions_A": [[-0.006, -0.012, 1.049], [-0.01, 1.55, 3.181], [2.161, 3.068, 3.177], [2.166, 4.604, 1.035], [0.0, -0.022, 5.3], [-0.008, 1.555, 7.401], [2.205, 3.01, 7.404], [2.165, 4.608, 5.313], [-0.002, 6.125, 1.008], [-0.006, 7.631, 3.184], [2.166, 9.155, 3.18], [2.169, 10.688, 1.032], [-0.044, 6.087, 5.341], [-0.007, 7.634, 7.397], [2.16, 9.069, 7.4], [2.17, 10.689, 5.316], [4.326, 0.026, 1.01], [4.329, 1.548, 3.18], [6.477, 3.106, 3.219], [6.473, 4.602, 1.039], [4.32, 0.017, 5.337], [4.33, 1.548, 7.4], [6.437, 3.048, 7.369], [6.472, 4.603, 5.316], [4.322, 6.135, 1.014], [4.326, 7.631, 3.184], [6.473, 9.165, 3.174], [6.47, 10.688, 1.031], [4.362, 6.097, 5.335], [4.326, 7.634, 7.397], [6.479, 9.078, 7.406], [6.47, 10.688, 5.316]]}}, "second_layer": {"material": "CdS0.125Se0.875", "cell": "one special quasirandom structure of 32 atoms", "unstrained_a_by_Vegards_law_A": 6.084, "mean_strain_in_plane_percent": 0.41, "strain_along_growth_axis_percent": -0.44, "mean_tensile_stress_in_plane_GPa": 0.3, "mean_bond_lengths_A": {"Cd–S": 2.561, "Cd–Se": 2.649}, "band_gap_eV": {"HSE06": 1.519, "HSE06 with spin–orbit coupling": 1.422}, "HSE06_valleys_above_conduction_edge_eV": {"Γ": [0.0], "L": [1.84, 1.84, 1.9, 1.9], "X": [2.47, 2.47, 2.47], "Δ": [2.58, 2.57, 2.56]}, "splitting_of_top_two_valence_bands_from_its_parents_under_this_strain_eV": 0.025, "small_cells_own_highest_level_above_the_valence_edge_eV": 0.002, "structure_before_relaxing": {"cell_A": [[8.639, 0.0, 0.0], [0.0, 12.218, 0.0], [0.0, 0.0, 8.583]], "symbols": ["Cd", "S", "Cd", "Se", "Cd", "Se", "Cd", "S", "Cd", "Se", "Cd", "Se", "Cd", "Se", "Cd", "Se", "Cd", "Se", "Cd", "Se", "Cd", "Se", "Cd", "Se", "Cd", "Se", "Cd", "Se", "Cd", "Se", "Cd", "Se"], "positions_A": [[0.0, 0.0, 1.073], [0.0, 1.527, 3.219], [2.16, 3.054, 3.219], [2.16, 4.582, 1.073], [0.0, 0.0, 5.364], [0.0, 1.527, 7.51], [2.16, 3.054, 7.51], [2.16, 4.582, 5.364], [0.0, 6.109, 1.073], [0.0, 7.636, 3.219], [2.16, 9.164, 3.219], [2.16, 10.691, 1.073], [0.0, 6.109, 5.364], [0.0, 7.636, 7.51], [2.16, 9.164, 7.51], [2.16, 10.691, 5.364], [4.32, 0.0, 1.073], [4.32, 1.527, 3.219], [6.48, 3.054, 3.219], [6.48, 4.582, 1.073], [4.32, 0.0, 5.364], [4.32, 1.527, 7.51], [6.48, 3.054, 7.51], [6.48, 4.582, 5.364], [4.32, 6.109, 1.073], [4.32, 7.636, 3.219], [6.48, 9.164, 3.219], [6.48, 10.691, 1.073], [4.32, 6.109, 5.364], [4.32, 7.636, 7.51], [6.48, 9.164, 7.51], [6.48, 10.691, 5.364]]}, "structure_after_relaxing": {"cell_A": [[8.639, 0.0, 0.0], [0.0, 12.218, 0.0], [0.0, 0.0, 8.566]], "symbols": ["Cd", "S", "Cd", "Se", "Cd", "Se", "Cd", "S", "Cd", "Se", "Cd", "Se", "Cd", "Se", "Cd", "Se", "Cd", "Se", "Cd", "Se", "Cd", "Se", "Cd", "Se", "Cd", "Se", "Cd", "Se", "Cd", "Se", "Cd", "Se"], "positions_A": [[0.005, 0.068, 1.133], [0.015, 1.552, 3.221], [2.1, 3.049, 3.272], [2.152, 4.559, 1.084], [-0.0, 0.055, 5.293], [0.015, 1.543, 7.488], [2.156, 3.105, 7.434], [2.151, 4.566, 5.338], [0.003, 6.1, 1.069], [0.008, 7.622, 3.227], [2.16, 9.158, 3.212], [2.145, 10.718, 1.079], [0.061, 6.044, 5.353], [0.008, 7.624, 7.479], [2.155, 9.172, 7.496], [2.145, 10.715, 5.346], [4.315, 0.013, 1.075], [4.306, 1.561, 3.22], [6.542, 2.994, 3.217], [6.487, 4.567, 1.087], [4.321, -0.001, 5.35], [4.304, 1.552, 7.488], [6.483, 3.049, 7.492], [6.487, 4.577, 5.339], [4.316, 6.086, 1.075], [4.312, 7.62, 3.227], [6.479, 9.145, 3.217], [6.495, 10.716, 1.079], [4.257, 6.031, 5.348], [4.312, 7.621, 7.48], [6.484, 9.158, 7.491], [6.495, 10.714, 5.346]]}}, "superlattice_before_relaxing": {"cell_A": [[8.639, 0.0, 0.0], [0.0, 12.218, 0.0], [0.0, 0.0, 34.063]], "symbols": ["In", "As", "In", "As", "In", "As", "In", "As", "In", "As", "In", "As", "In", "P", "In", "As", "In", "As", "In", "As", "In", "P", "In", "P", "In", "As", "In", "As", "In", "P", "In", "As", "In", "As", "In", "As", "In", "As", "In", "As", "In", "As", "In", "As", "In", "P", "In", "As", "In", "As", "In", "As", "In", "P", "In", "P", "In", "As", "In", "As", "In", "P", "In", "As", "Cd", "S", "Cd", "Se", "Cd", "Se", "Cd", "S", "Cd", "Se", "Cd", "Se", "Cd", "Se", "Cd", "Se", "Cd", "Se", "Cd", "Se", "Cd", "Se", "Cd", "Se", "Cd", "Se", "Cd", "Se", "Cd", "Se", "Cd", "Se", "Cd", "S", "Cd", "Se", "Cd", "Se", "Cd", "S", "Cd", "Se", "Cd", "Se", "Cd", "Se", "Cd", "Se", "Cd", "Se", "Cd", "Se", "Cd", "Se", "Cd", "Se", "Cd", "Se", "Cd", "Se", "Cd", "Se", "Cd", "Se"], "positions_A": [[8.634, 12.206, 1.049], [8.63, 1.55, 3.181], [2.161, 3.068, 3.177], [2.166, 4.604, 1.035], [0.0, 12.196, 5.3], [8.631, 1.555, 7.401], [2.205, 3.01, 7.404], [2.165, 4.608, 5.313], [8.637, 6.125, 1.008], [8.633, 7.631, 3.184], [2.166, 9.155, 3.18], [2.169, 10.688, 1.032], [8.595, 6.087, 5.341], [8.632, 7.634, 7.397], [2.16, 9.069, 7.4], [2.17, 10.689, 5.316], [4.326, 0.026, 1.01], [4.329, 1.548, 3.18], [6.477, 3.106, 3.219], [6.473, 4.602, 1.039], [4.32, 0.017, 5.337], [4.33, 1.548, 7.4], [6.437, 3.048, 7.369], [6.472, 4.603, 5.316], [4.322, 6.135, 1.014], [4.326, 7.631, 3.184], [6.473, 9.165, 3.174], [6.47, 10.688, 1.031], [4.362, 6.097, 5.335], [4.326, 7.634, 7.397], [6.479, 9.078, 7.406], [6.47, 10.688, 5.316], [8.634, 12.206, 9.515], [8.63, 1.55, 11.646], [2.161, 3.068, 11.642], [2.166, 4.604, 9.5], [0.0, 12.196, 13.765], [8.631, 1.555, 15.867], [2.205, 3.01, 15.869], [2.165, 4.608, 13.778], [8.637, 6.125, 9.473], [8.633, 7.631, 11.649], [2.166, 9.155, 11.645], [2.169, 10.688, 9.497], [8.595, 6.087, 13.806], [8.632, 7.634, 15.862], [2.16, 9.069, 15.865], [2.17, 10.689, 13.782], [4.326, 0.026, 9.475], [4.329, 1.548, 11.645], [6.477, 3.106, 11.685], [6.473, 4.602, 9.505], [4.32, 0.017, 13.803], [4.33, 1.548, 15.865], [6.437, 3.048, 15.834], [6.472, 4.603, 13.782], [4.322, 6.135, 9.48], [4.326, 7.631, 11.649], [6.473, 9.165, 11.639], [6.47, 10.688, 9.497], [4.362, 6.097, 13.8], [4.326, 7.634, 15.863], [6.479, 9.078, 15.872], [6.47, 10.688, 13.782], [0.005, 0.068, 18.063], [0.015, 1.552, 20.152], [2.1, 3.049, 20.202], [2.152, 4.559, 18.015], [8.639, 0.055, 22.224], [0.015, 1.543, 24.419], [2.156, 3.105, 24.365], [2.151, 4.566, 22.269], [0.003, 6.1, 18.0], [0.008, 7.622, 20.158], [2.16, 9.158, 20.143], [2.145, 10.718, 18.01], [0.061, 6.044, 22.284], [0.008, 7.624, 24.41], [2.155, 9.172, 24.427], [2.145, 10.715, 22.277], [4.315, 0.013, 18.005], [4.306, 1.561, 20.151], [6.542, 2.994, 20.148], [6.487, 4.567, 18.017], [4.321, 12.217, 22.28], [4.304, 1.552, 24.418], [6.483, 3.049, 24.422], [6.487, 4.577, 22.269], [4.316, 6.086, 18.006], [4.312, 7.62, 20.158], [6.479, 9.145, 20.148], [6.495, 10.716, 18.01], [4.257, 6.031, 22.279], [4.312, 7.621, 24.41], [6.484, 9.158, 24.422], [6.495, 10.714, 22.277], [0.005, 0.068, 26.629], [0.015, 1.552, 28.718], [2.1, 3.049, 28.768], [2.152, 4.559, 26.581], [8.639, 0.055, 30.79], [0.015, 1.543, 32.985], [2.156, 3.105, 32.931], [2.151, 4.566, 30.835], [0.003, 6.1, 26.566], [0.008, 7.622, 28.724], [2.16, 9.158, 28.709], [2.145, 10.718, 26.576], [0.061, 6.044, 30.85], [0.008, 7.624, 32.976], [2.155, 9.172, 32.993], [2.145, 10.715, 30.843], [4.315, 0.013, 26.571], [4.306, 1.561, 28.717], [6.542, 2.994, 28.714], [6.487, 4.567, 26.583], [4.321, 12.217, 30.846], [4.304, 1.552, 32.984], [6.483, 3.049, 32.989], [6.487, 4.577, 30.836], [4.316, 6.086, 26.572], [4.312, 7.62, 28.724], [6.479, 9.145, 28.714], [6.495, 10.716, 26.576], [4.257, 6.031, 30.845], [4.312, 7.621, 32.976], [6.484, 9.158, 32.988], [6.495, 10.714, 30.843]]}, "superlattice_after_relaxing": {"cell_A": [[8.639, 0.0, 0.0], [0.0, 12.218, 0.0], [0.0, 0.0, 34.063]], "symbols": ["In", "As", "In", "As", "In", "As", "In", "As", "In", "As", "In", "As", "In", "P", "In", "As", "In", "As", "In", "As", "In", "P", "In", "P", "In", "As", "In", "As", "In", "P", "In", "As", "In", "As", "In", "As", "In", "As", "In", "As", "In", "As", "In", "As", "In", "P", "In", "As", "In", "As", "In", "As", "In", "P", "In", "P", "In", "As", "In", "As", "In", "P", "In", "As", "Cd", "S", "Cd", "Se", "Cd", "Se", "Cd", "S", "Cd", "Se", "Cd", "Se", "Cd", "Se", "Cd", "Se", "Cd", "Se", "Cd", "Se", "Cd", "Se", "Cd", "Se", "Cd", "Se", "Cd", "Se", "Cd", "Se", "Cd", "Se", "Cd", "S", "Cd", "Se", "Cd", "Se", "Cd", "S", "Cd", "Se", "Cd", "Se", "Cd", "Se", "Cd", "Se", "Cd", "Se", "Cd", "Se", "Cd", "Se", "Cd", "Se", "Cd", "Se", "Cd", "Se", "Cd", "Se", "Cd", "Se"], "positions_A": [[8.637, 12.244, 1.119], [8.626, 1.65, 3.194], [2.16, 3.16, 3.179], [2.159, 4.643, 1.016], [-0.0, 12.284, 5.312], [8.632, 1.646, 7.415], [2.205, 3.105, 7.42], [2.166, 4.699, 5.324], [8.641, 6.123, 1.157], [8.631, 7.739, 3.227], [2.163, 9.255, 3.197], [2.16, 10.758, 1.048], [8.595, 6.179, 5.372], [8.633, 7.728, 7.42], [2.159, 9.162, 7.426], [2.17, 10.777, 5.343], [4.322, 0.024, 1.155], [4.331, 1.651, 3.226], [6.478, 3.208, 3.257], [6.48, 4.645, 1.066], [4.32, 0.105, 5.369], [4.329, 1.642, 7.422], [6.437, 3.139, 7.396], [6.47, 4.699, 5.353], [4.318, 6.121, 1.137], [4.329, 7.739, 3.203], [6.477, 9.277, 3.169], [6.479, 10.755, 1.006], [4.361, 6.195, 5.354], [4.326, 7.729, 7.417], [6.48, 9.171, 7.427], [6.469, 10.776, 5.334], [8.635, 12.301, 9.534], [8.632, 1.636, 11.673], [2.16, 3.161, 11.671], [2.166, 4.693, 9.524], [0.001, 12.3, 13.811], [8.626, 1.604, 15.939], [2.196, 3.022, 15.826], [2.165, 4.708, 13.81], [8.639, 6.216, 9.488], [8.634, 7.725, 11.655], [2.166, 9.25, 11.668], [2.168, 10.782, 9.521], [8.594, 6.187, 13.81], [8.63, 7.698, 15.869], [2.159, 9.08, 15.805], [2.169, 10.788, 13.805], [4.325, 0.117, 9.489], [4.328, 1.64, 11.652], [6.479, 3.192, 11.698], [6.474, 4.694, 9.526], [4.32, 0.117, 13.811], [4.333, 1.62, 15.868], [6.445, 3.068, 15.761], [6.474, 4.702, 13.788], [4.321, 6.224, 9.494], [4.326, 7.725, 11.658], [6.475, 9.258, 11.665], [6.471, 10.782, 9.52], [4.365, 6.198, 13.812], [4.33, 7.696, 15.883], [6.481, 9.104, 15.831], [6.471, 10.789, 13.809], [-0.001, 0.02, 18.018], [0.016, 1.459, 20.154], [2.106, 2.952, 20.191], [2.16, 4.524, 18.025], [8.639, -0.037, 22.223], [0.013, 1.456, 24.41], [2.158, 3.012, 24.35], [2.151, 4.471, 22.253], [0.004, 6.122, 17.849], [0.013, 7.514, 20.121], [2.165, 9.057, 20.121], [2.167, 10.635, 17.976], [0.062, 5.953, 22.258], [0.008, 7.531, 24.389], [2.157, 9.081, 24.398], [2.146, 10.625, 22.245], [4.325, 0.033, 17.849], [4.307, 1.457, 20.106], [6.538, 2.898, 20.103], [6.479, 4.529, 17.979], [4.322, 12.13, 22.25], [4.307, 1.458, 24.397], [6.482, 2.965, 24.392], [6.489, 4.482, 22.228], [4.316, 6.125, 17.872], [4.308, 7.511, 20.143], [6.476, 9.023, 20.15], [6.475, 10.63, 18.017], [4.257, 5.931, 22.264], [4.312, 7.528, 24.393], [6.483, 9.066, 24.396], [6.495, 10.623, 22.253], [0.004, -0.028, 26.611], [0.011, 1.461, 28.697], [2.099, 2.952, 28.733], [2.152, 4.474, 26.559], [8.638, -0.049, 30.758], [0.015, 1.483, 32.945], [2.157, 3.101, 32.975], [2.148, 4.463, 30.8], [0.002, 6.016, 26.555], [0.007, 7.526, 28.725], [2.161, 9.063, 28.683], [2.146, 10.624, 26.551], [0.058, 5.938, 30.85], [0.01, 7.558, 32.975], [2.159, 9.163, 33.046], [2.144, 10.616, 30.819], [4.316, -0.075, 26.559], [4.306, 1.465, 28.715], [6.537, 2.905, 28.693], [6.486, 4.477, 26.56], [4.32, 12.114, 30.845], [4.305, 1.485, 32.987], [6.483, 3.04, 33.075], [6.489, 4.466, 30.832], [4.318, 6.001, 26.56], [4.312, 7.523, 28.722], [6.477, 9.048, 28.681], [6.492, 10.623, 26.549], [4.259, 5.912, 30.83], [4.308, 7.553, 32.95], [6.479, 9.136, 33.017], [6.495, 10.616, 30.808]]}, "run_times": ["r²SCAN+rVV10 relaxation of a strained layer in VASP, 2 runs (32 atoms): 1,504 to 2,055 s each on 16 vCPUs (AMD EPYC, Intel Xeon).", "r²SCAN and HSE06 levels of a strained layer in VASP, 2 runs (32 atoms): 1,823 to 1,859 s each on 16 vCPUs (AMD EPYC).", "r²SCAN levels of a strained layer, without and with spin–orbit coupling, in VASP, 2 runs (32 atoms): 751 to 850 s each on 16 vCPUs (AMD EPYC).", "r²SCAN relaxation of the superlattice in VASP (128 atoms): 3,046 s on 60 vCPUs (AMD EPYC)."]}